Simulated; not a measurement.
{"material": "amorphous Sb₂₉Se₇₁", "family": "infrared chalcogenide glasses", "design": {"base": "Se", "second": "Sb", "second_percent": 29, "third": null, "third_percent": 0, "fourth": null, "fourth_percent": 0}, "nominal_atomic_percent": {"Sb": 29.0, "Se": 71.0}, "method": "One cell of this glass. A learned potential (a NEP) made a melt of about 100 atoms at 1400 K. The DFT code then cooled it on r²SCAN+rVV10's own forces, from 1200 to 300 K at 14 K/ps under 0.3 GPa, at Γ, with large-core PAW datasets, a cutoff of 300 eV, a smearing of 0.15 eV, steps of 10 fs and a loose convergence of the electrons. It then relaxed the atoms and the volume at 0 K, with its usual datasets. One cell's values scatter about the glass's. The load was chosen to bring six trial glasses near their measured densities when a learned potential cooled them. So fast a quench leaves more disorder than a real glass has, and the composition may really crystallise or unmix. The DFT code calculated the cells in r²SCAN+rVV10 at Γ, without spin. A cell counts as relaxed if no force is over 0.15 eV/Å. A learned potential proposes how the ions follow a strain or a field, and directions in which it slides are pinned. That can leave one cell's modulus a fifth too high. The moduli are Voigt's averages, an upper bound. Neighbours are counted within 0.4 Å of the sum of their covalent radii but not across four-membered rings, and their means are over the atoms. The mean bond length averages each kind of bond's median. The formation energy is from the elements' crystals, in the same build and at the same cutoff but on their own k-meshes, with no correction. The electrons' responses are plain r²SCAN's. ε∞ and the Born charges are by perturbation theory, on a shifted 2×2×2 mesh. The spectrum is the DFT code's, of independent electrons on a 2×2×2 mesh, with the empty bands raised by HSE06's shift. Tauc's line is fitted where α is 100,000 to 400,000 per cm. The index is at 1550 nm, from that spectrum alone. The index leaves out the defects' absorption, below the Tauc gap or under 0.25 eV in r²SCAN. From that cut up to the foot of the range of Tauc's fit, or to 0.2 eV above the cut if that is higher, ε₂ is capped by a curve of Tauc's form, (1 − cut/E)², which is scaled to meet the spectrum there, so that ε₂ falls to zero with no step. That shape is a choice. The cut, and the share of ε₂ that the cap keeps, are the whole glass's. A nearly gapless cell's index can be a fifth from the others'. In plain r²SCAN this cell's gap is 1.33 eV at Γ, but 1.24 eV on the spectrum's mesh, so a gap at Γ overstates its band gap.", "check_against_measurements": "None of these values has been checked against measurements.", "atoms_in_the_cell": {"Sb": 28, "Se": 69}, "density_g_per_cm3": 4.869, "youngs_modulus_gpa": null, "mean_coordination": 2.371, "mean_bond_length_angstrom": 2.561, "formation_energy_ev_per_atom": -0.106, "static_dielectric_constant": 19.288, "refractive_index": 2.999, "tauc_gap_ev": 1.532, "bulk_modulus_gpa": null, "shear_modulus_gpa": null, "electronic_dielectric_constant": 8.996, "hse06_gap_between_levels_at_gamma_ev": 1.799, "failures": [], "structure_relaxed_by_dft": {"cubic_cell_side_angstrom": 14.456, "positions_angstrom": {"Sb": [[2.311, 12.917, 5.893], [2.438, 2.074, 3.545], [10.281, 3.222, 7.351], [13.023, 0.945, 12.916], [11.199, 9.37, 7.569], [6.339, 3.198, 3.855], [13.882, 7.975, 2.835], [7.701, 8.044, 9.001], [10.286, 12.061, 5.765], [2.308, 13.075, 9.608], [8.906, 6.522, 2.262], [2.452, 5.862, 2.526], [9.523, 12.271, 10.014], [11.745, 14.227, 2.202], [5.685, 11.712, 7.978], [14.415, 6.939, 6.763], [0.702, 3.585, 9.187], [4.105, 1.616, 11.654], [5.835, 5.164, 14.349], [11.573, 4.704, 10.358], [3.828, 5.182, 10.952], [8.212, 6.514, 5.953], [4.413, 5.019, 6.425], [7.997, 3.612, 11.001], [11.868, 3.589, 3.475], [0.318, 8.035, 12.474], [5.625, 13.672, 1.165], [7.294, 8.566, 13.76]], "Se": [[5.716, 0.013, 3.712], [2.002, 13.743, 14.073], [11.285, 5.546, 1.852], [1.803, 4.387, 4.594], [2.743, 3.601, 12.694], [4.007, 8.588, 8.911], [1.291, 2.564, 1.23], [11.696, 7.077, 11.452], [12.572, 14.087, 10.647], [6.647, 2.712, 12.971], [13.694, 3.646, 11.378], [6.058, 11.182, 1.813], [6.725, 5.368, 7.759], [12.593, 6.905, 4.957], [6.97, 6.396, 12.321], [10.566, 9.516, 3.388], [13.396, 4.617, 7.548], [0.147, 13.258, 4.498], [3.589, 9.228, 6.727], [5.598, 5.755, 4.205], [9.402, 12.942, 2.716], [9.724, 10.873, 1.617], [4.134, 10.367, 13.87], [13.441, 8.584, 8.546], [1.67, 0.623, 11.086], [8.026, 12.823, 7.983], [7.467, 11.723, 11.652], [9.425, 4.021, 5.024], [7.187, 13.977, 12.347], [1.611, 10.554, 6.812], [7.911, 4.341, 1.237], [12.809, 10.54, 0.069], [9.857, 6.665, 8.08], [10.318, 1.934, 2.176], [4.869, 2.513, 5.964], [4.998, 11.02, 3.895], [9.639, 7.903, 0.191], [12.898, 6.57, 13.438], [4.499, 2.616, 2.031], [5.884, 7.636, 1.204], [3.604, 8.709, 12.221], [0.563, 9.687, 0.059], [7.432, 9.149, 6.731], [1.737, 5.921, 9.566], [6.452, 12.572, 4.914], [0.746, 11.859, 2.709], [1.038, 14.261, 7.666], [10.556, 0.137, 5.185], [11.782, 12.024, 7.899], [11.97, 1.331, 6.624], [12.308, 10.554, 12.24], [12.23, 10.893, 4.305], [1.895, 8.077, 3.755], [13.72, 12.11, 11.117], [2.528, 6.989, 13.448], [4.553, 3.075, 9.538], [13.403, 2.258, 1.486], [11.409, 13.65, 14.065], [3.707, 12.428, 12.899], [8.213, 1.818, 7.861], [5.57, 10.202, 10.126], [9.832, 9.621, 9.884], [4.708, 13.921, 9.017], [2.554, 13.118, 1.816], [0.039, 5.805, 1.562], [9.119, 1.423, 10.023], [8.005, 13.758, 0.111], [10.553, 1.661, 13.119], [10.145, 4.087, 12.541]]}}, "notes_on_the_results": {"why_null": "Values of youngs_modulus_gpa, bulk_modulus_gpa and shear_modulus_gpa that aren't known to be sound are left out."}, "run_times": ["melt and quench on a learned NEP in LAMMPS, and an anneal on PET-MAD-S 1.6, of which only 4 hot melts are used here, 6 runs (97 to 103 atoms): 684 to 1,301 s each on 4 vCPUs (AMD EPYC, Intel Xeon).", "r²SCAN+rVV10 dynamics in the DFT code, for one of a quench's four stages, 16 runs (97 to 103 atoms): 2,446 to 9,288 s each on 16 vCPUs (AMD EPYC, Intel Xeon).", "r²SCAN+rVV10 relaxation, 4 runs (97 to 103 atoms): 114 to 489 s each on 8 vCPUs (Intel Xeon).", "r²SCAN+rVV10 elastic constants in the DFT code, with the ions' moves proposed by the learned potential PET-MAD-S 1.6, 4 runs (97 to 103 atoms): 211 to 526 s each on 16 vCPUs (AMD EPYC, Intel Xeon).", "r²SCAN optical spectrum and HSE06 levels in the DFT code, 4 runs (97 to 103 atoms): 168 to 490 s each on 16 vCPUs (Intel Xeon).", "r²SCAN response to a field in the DFT code, 4 runs (97 to 103 atoms): 324 to 826 s each on 16 vCPUs (AMD EPYC, Intel Xeon).", "r²SCAN+rVV10 force constants in the DFT code, along moves proposed by the learned potential PET-MAD-S 1.6, 4 runs (97 to 103 atoms): 162 to 596 s each on 16 vCPUs (AMD EPYC, Intel Xeon)."]}